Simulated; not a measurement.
{"formula": "FeP3", "space_group": "Im-3", "property": "a calculation that gave no result", "of": {"calculation": "magnetocrystalline anisotropy", "settings": {"functional": "r2SCAN", "self-consistent": false}}, "method": {"name": "magnetocrystalline anisotropy, for the crystal as relaxed in r²SCAN", "program": "dft"}, "notes": ["The remaining notes are on the crystal's structure and ground state.", "r²SCAN puts the magnetic metals Cr, Fe and Co too low in energy beside many of their compounds, so one that has been made can seem unstable, most of all where that element is among its competing phases.", "r²SCAN can give a metal moments that are too large, or that the real one lacks, and can choose the wrong order."], "structure": {"cell": {"a": 7.783}, "sites": [["Fe", "8c", 0.25, 0.25, 0.25], ["P", "24g", 0, 0.1448, 0.3517]], "relaxed_in": "r²SCAN", "starting_structure": "a guess, made by putting other elements into another crystal's structure, and relaxing or resizing it with learned potentials"}, "ground_state": {"method": "r²SCAN", "program": "dft", "energy_above_hull_meV_per_atom": 96, "magnetic_order": "ferromagnetic"}, "notes_on_the_results": {"notes": ["No orbital moments are given, since the spins' response to spin–orbit coupling comes out unstable. By its cubic symmetry the crystal has no anisotropy of second order. An unstable response may be the method's fault, or the calculated collinear order may be no minimum.", "The remaining notes are on the crystal's structure and ground state.", "Another structure of this formula, one built by analogy with a form of RuP₃, in space group P-1, lies 68 meV per atom below the crystal."]}, "run_times": {"this_calculation": ["r²SCAN single point with force-theorem magnetic anisotropy, stopped by an error, 3 runs (16 atoms, 6×6×6 k-mesh, spin-polarised): 33 s to 2.0 min each on 16 vCPUs (Intel Xeon), summing to 3.1 min."]}}